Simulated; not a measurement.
{"formula": "Ca2Pt3CuGe4", "space_group": "P-4m2", "property": "plasma frequency and Fermi velocity", "method": {"name": "r²SCAN", "program": "The DFT code and BoltzTraP2 26.3.1", "known_error": "In our tests on 28 metals, its plasma frequencies missed the measured ones by 13% in the median and were mostly too high, most of all in the magnets Fe and FeSn, at 1.7 and 2.6 times the measured."}, "notes": ["BoltzTraP2 interpolated the bands from 276 irreducible k-points. The sums over the Fermi surface are at 300 K, without spin–orbit coupling. The plasma frequency is Drude's, unscreened. All electrons are taken to have one mean free path λ, which isn't calculated. Correlations that make electrons heavier are left out."], "values": {"plasma_frequency_eV": 4.79, "rms_fermi_velocity_1e5_m_per_s": 6.33, "resistivity_times_mean_free_path_1e-16_ohm_m2": 14.1, "lowest_plasma_frequency_eV": 2.75, "highest_plasma_frequency_eV": 5.53, "resistivity_times_mean_free_path_along_best_axis_1e-16_ohm_m2": 10.5, "resistivity_times_mean_free_path_along_worst_axis_1e-16_ohm_m2": 44.7}, "structure": {"cell": {"a": 4.276, "c": 10.123}, "sites": [["Ca", "2g", 0, 0.5, 0.2479], ["Pt", "1a", 0, 0, 0], ["Pt", "2g", 0, 0.5, 0.6283], ["Cu", "1b", 0.5, 0.5, 0], ["Ge", "1c", 0.5, 0.5, 0.5], ["Ge", "1d", 0, 0, 0.5], ["Ge", "2g", 0, 0.5, 0.8722]], "relaxed_in": "r²SCAN", "starting_structure": "a calculated one from the Alexandria database"}, "ground_state": {"method": "r²SCAN", "program": "dft", "energy_above_hull_meV_per_atom": 12, "magnetic_order": "none"}, "notes_on_the_results": {"notes": ["The plasma frequency is 5.53 eV in the ab plane and 2.75 along c, with a root mean square of 4.79. On their own k-mesh, these sums have 0.41 states per eV and atom at the Fermi level.", "The resistivity times λ is 10.5 × 10⁻¹⁶ Ω m² in the ab plane and 44.7 along c, with a harmonic mean of 14.1."]}, "run_times": {"this_property": ["r²SCAN single point with band energies (10 atoms, 256 k-points, bands at 50 k-points): 36 s on 4 vCPUs (AMD EPYC).", "r²SCAN single point with band energies, 4 runs (10 atoms, 256 k-points): from 14 s (bands at 126 k-points) to 34 s (bands at 320 k-points) on 16 vCPUs (AMD EPYC), summing to 1.7 min.", "BoltzTraP2, band interpolation and Boltzmann transport, 3 runs (10 atoms, 7 bands): from 5 s (50 irreducible k-points) to 8 s (276 irreducible k-points) on 4 vCPUs (AMD EPYC), summing to 19 s.", "Together these used 31 vCPU-minutes."]}}